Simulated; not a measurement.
{"material": "amorphous SiO₂/largely crystalline HfO₂ with an oxide layer of 50% Bi and 50% La", "family": "dipole layers between amorphous silica and largely crystalline hafnia", "design": {"dopant": "La", "codopant": "Bi", "share": 50}, "added_cations_1e14_per_cm2": {"Bi": 3.63, "La": 3.63}, "method": "Learned potentials made this structure. NEP89 quenched the two films, and PET-MAD relaxed them, and then, with every mass set to 25 u, melted the middle of the stack at 5000 K, held it at 3200 K for 4.5 ps, cooled it to 1400 K in 9 ps and then to 100 K, and relaxed it. r²SCAN at 500 eV (PAW, Γ point, dipole correction) then relaxed it for up to 12 steps, towards 0.12 eV/Å. Atoms tagged 0 stayed where the potentials put them, and those tagged 2 moved as one body. The undoped stacks' and crystalline oxides' values were calculated beforehand in the DFT code, with the same PAW files. A threshold shift is the vacuum step of a blank, which is the same stack with a layer of HfO₂, less this stack's.", "check_against_measurements": "This method missed its check: for six elements, differences between mean shifts were 0.32 V off, where 0.25 was allowed and predicting no change gives 0.44. That supports a large change's direction, and not its size. The other quantities are unchecked. No measured shift was compared for Bi.", "limits": "There is no silicon channel, gate metal or fixed charge, and the layer was put at the interface by hand. The potentials have no explicit long-range electrostatics. PET-MAD's energies favour large dipoles more than r²SCAN's do, so it probably exaggerates differences between layers. The slab's free faces can set its gap. The melt's height is fixed by an assumed volume for each oxide, which the added thickness mostly repeats.", "note": "This is one small glass. Its step scatters from glass to glass by 0.6 to 1.2 V, depending on the layer, so only the mean of many is a prediction. A state's shares are as the DFT code divides it among the atoms, and another division would give other shares.", "zero_of_the_shifts": "The blank only adds HfO₂ to HfO₂, which should shift nothing, yet its vacuum step lies 0.26 ± 0.05 V from that of the stack with no layer, for an unknown cause. So the zero of these shifts is unsure by about that much, and those from the blank were mostly more negative than the measured ones.", "threshold_shift_of_all_cells_V": {"mean": -0.727, "standard_error": 0.077, "cells": 128, "mean_from_the_stack_with_no_layer": -0.463}, "r2SCAN": {"vacuum_step_hafnia_less_silica_eV": -1.521, "slab_gap_eV": 3.835, "highest_filled_state_shares": {"O": 0.83, "Si": 0.02, "Hf": 0.01, "Bi": 0.13, "La": 0.01}, "lowest_empty_state_shares": {"O": 0.41, "Si": 0.0, "Hf": 0.21, "Bi": 0.35, "La": 0.03}, "threshold_shift_V": -0.106, "largest_force_left_eV_per_angstrom": 0.099, "dopants": {"Bi": {"effective_coordination_number": 3.62, "oxygen_bond_angstrom": 2.178, "share_of_its_oxygens_on_Si": 0.44, "share_of_its_oxygens_on_Hf": 0.69}, "La": {"effective_coordination_number": 5.47, "oxygen_bond_angstrom": 2.446, "share_of_its_oxygens_on_Si": 0.39, "share_of_its_oxygens_on_Hf": 0.78}}, "Si_O_Si_bridges": 39, "oxygens_on_one_Si": 18, "O_O_bonds": 0}, "structure_from_the_learned_potentials": {"cell_angstrom": [10.5, 10.5, 30.0], "elements": "O O O Si O Si Si Si O O O O O O Si O Si Si O O O O O O Si O Si O O Si Si Si O Si O O O Si Si O O O O O O O O Si O O O Si O Si O O O O O O Si O Si O Si O Si O Si O Si O O O O O O O Hf O O O O O O Hf Hf Hf O Hf O Hf O O Hf O O O O O O O O O O Hf O O Hf O O O O Hf O Hf Hf O O O O Hf O Hf O O Hf O O O Hf Hf O O Hf Hf Hf Hf O Hf Hf O O Hf O Bi O La O O O O Bi O La La La O O O Bi O Bi O", "tags": "10100011111111100111100011000101010111110011101110101110000000100111000011211211212212221111122212121121122211221111222221211221111121222221222111111111111111111111", "positions_angstrom": [[7.344, 7.922, 11.069], [4.009, 0.845, 6.041], [8.904, 8.815, 13.051], [4.506, 9.771, 6.156], [3.148, 3.468, 6.509], [2.521, 4.906, 7.105], [3.214, 4.649, 10.034], [8.232, 3.102, 9.096], [5.392, 8.182, 16.357], [3.594, 10.444, 15.009], [7.519, 0.792, 19.287], [7.986, 8.155, 15.392], [4.677, 3.944, 10.231], [9.664, 8.689, 10.632], [6.99, 7.944, 16.672], [4.399, 2.02, 8.401], [7.486, 9.611, 6.348], [5.452, 2.835, 9.303], [9.995, 9.911, 15.162], [4.318, 6.652, 14.211], [5.586, 2.391, 14.684], [7.993, 0.663, 6.206], [10.472, 0.589, 6.591], [8.596, 8.468, 5.934], [6.192, 0.434, 11.089], [5.234, 6.78, 11.802], [9.773, 7.464, 6.489], [3.448, 8.718, 5.445], [9.188, 4.302, 8.619], [1.746, 1.658, 17.368], [3.411, 1.947, 7.104], [6.252, 6.882, 10.545], [0.634, 7.739, 5.6], [8.605, 9.385, 14.54], [2.069, 1.305, 7.762], [3.27, 3.471, 13.072], [3.194, 8.264, 12.251], [8.394, 9.013, 11.523], [1.932, 3.096, 12.183], [8.294, 3.228, 10.704], [2.666, 6.396, 6.397], [0.243, 10.16, 8.987], [1.527, 7.979, 10.038], [6.734, 3.388, 8.472], [7.544, 0.115, 14.682], [9.349, 5.873, 6.417], [5.609, 9.791, 10.099], [2.124, 7.313, 11.406], [2.148, 3.517, 10.603], [8.902, 1.745, 8.485], [6.191, 1.782, 10.244], [9.834, 4.478, 7.13], [0.994, 7.13, 12.54], [8.014, 4.68, 11.392], [0.802, 4.02, 12.984], [1.863, 9.152, 7.285], [10.144, 7.732, 8.066], [6.03, 9.548, 5.575], [9.42, 3.087, 6.325], [0.948, 4.583, 7.279], [9.185, 1.55, 6.885], [3.348, 5.159, 8.462], [4.591, 7.708, 12.999], [7.209, 9.273, 7.911], [2.166, 7.961, 6.171], [7.733, 10.484, 11.421], [0.154, 8.582, 9.386], [6.951, 5.443, 10.401], [1.078, 0.036, 7.647], [4.611, 9.432, 7.754], [5.838, 8.989, 8.709], [5.655, 7.423, 9.097], [1.944, 5.874, 15.668], [2.862, 7.582, 20.339], [1.724, 4.222, 24.502], [7.288, 6.414, 17.039], [0.501, 4.151, 20.863], [4.163, 0.713, 24.552], [5.23, 2.733, 16.754], [10.109, 0.974, 18.362], [1.759, 2.476, 22.546], [7.207, 3.226, 17.106], [1.723, 0.722, 24.499], [6.976, 7.717, 24.503], [2.146, 0.099, 17.662], [5.601, 4.216, 23.029], [0.352, 4.219, 23.027], [8.269, 5.965, 24.127], [8.39, 3.29, 19.599], [10.224, 2.533, 19.869], [3.198, 4.911, 20.346], [4.944, 5.968, 20.014], [4.467, 4.478, 15.782], [4.166, 4.215, 24.553], [5.6, 0.714, 23.03], [9.414, 0.718, 24.555], [2.54, 0.252, 20.243], [1.761, 9.467, 22.545], [0.026, 0.879, 20.922], [9.416, 4.217, 24.553], [9.769, 4.814, 16.768], [8.23, 8.422, 20.271], [9.732, 2.47, 22.737], [5.493, 8.92, 13.504], [7.03, 5.793, 19.652], [8.267, 9.465, 24.128], [9.737, 9.47, 22.739], [4.484, 2.465, 22.74], [3.741, 9.243, 20.68], [5.563, 4.068, 20.944], [7.011, 5.968, 22.544], [9.735, 5.968, 22.734], [1.667, 6.011, 18.322], [3.909, 6.55, 16.283], [5.487, 7.884, 20.867], [8.133, 4.893, 17.973], [8.266, 2.467, 24.13], [4.486, 9.464, 22.737], [7.012, 9.462, 22.546], [6.975, 4.219, 24.5], [1.725, 7.716, 24.496], [5.51, 0.318, 14.304], [1.762, 5.964, 22.541], [1.451, 5.998, 20.252], [5.581, 0.68, 16.585], [4.486, 5.965, 22.737], [0.35, 0.721, 23.029], [5.199, 2.582, 18.856], [5.522, 0.653, 20.927], [1.567, 1.563, 12.586], [3.965, 9.761, 16.983], [6.617, 2.386, 20.235], [9.417, 7.715, 24.549], [4.736, 9.474, 18.905], [0.353, 7.716, 23.025], [5.604, 7.714, 23.03], [3.017, 5.964, 24.125], [3.016, 2.467, 24.128], [4.166, 7.714, 24.553], [8.593, 6.6, 20.704], [3.017, 9.464, 24.127], [7.009, 2.466, 22.547], [6.973, 0.716, 24.5], [6.72, 9.531, 19.715], [2.87, 5.945, 10.936], [5.319, 4.263, 13.613], [9.372, 5.583, 11.386], [8.256, 0.952, 16.98], [7.376, 9.107, 17.767], [3.196, 2.354, 16.93], [9.574, 5.861, 19.184], [1.44, 2.601, 18.719], [10.104, 5.771, 13.261], [0.891, 1.817, 15.997], [3.28, 2.655, 20.395], [1.506, 10.357, 14.05], [2.083, 3.706, 15.167], [0.147, 7.452, 20.953], [2.826, 8.2, 16.619], [7.513, 4.518, 12.91], [0.661, 9.907, 19.495], [4.606, 6.078, 18.128], [0.369, 6.626, 16.906], [5.354, 0.807, 12.397]]}, "structure_after_r2SCAN": {"cell_angstrom": [10.5, 10.5, 30.0], "elements": "O O O Si O Si Si Si O O O O O O Si O Si Si O O O O O O Si O Si O O Si Si Si O Si O O O Si Si O O O O O O O O Si O O O Si O Si O O O O O O Si O Si O Si O Si O Si O Si O O O O O O O Hf O O O O O O Hf Hf Hf O Hf O Hf O O Hf O O O O O O O O O O Hf O O Hf O O O O Hf O Hf Hf O O O O Hf O Hf O O Hf O O O Hf Hf O O Hf Hf Hf Hf O Hf Hf O O Hf O Bi O La O O O O Bi O La La La O O O Bi O Bi O", "tags": "10100011111111100111100011000101010111110011101110101110000000100111000011211211212212221111122212121121122211221111222221211221111121222221222111111111111111111111", "positions_angstrom": [[7.26, 7.898, 11.167], [4.009, 0.845, 6.041], [9.042, 8.808, 12.939], [4.506, 9.771, 6.156], [3.148, 3.468, 6.509], [2.521, 4.906, 7.105], [3.184, 4.622, 10.026], [8.238, 3.099, 9.1], [5.509, 7.857, 16.234], [3.64, 10.124, 14.943], [7.806, 0.38, 19.165], [8.027, 7.867, 15.133], [4.666, 3.953, 10.234], [9.534, 8.644, 10.491], [7.118, 7.617, 16.467], [4.399, 2.02, 8.401], [7.486, 9.611, 6.348], [5.443, 2.831, 9.318], [9.978, 9.714, 15.204], [4.372, 6.472, 14.135], [5.651, 2.194, 14.556], [7.993, 0.663, 6.206], [10.472, 0.589, 6.591], [8.596, 8.468, 5.934], [6.152, 0.416, 11.084], [5.191, 6.622, 11.714], [9.773, 7.464, 6.489], [3.448, 8.718, 5.445], [9.188, 4.302, 8.619], [1.926, 1.394, 17.211], [3.411, 1.947, 7.104], [6.258, 6.835, 10.519], [0.634, 7.739, 5.6], [8.649, 9.194, 14.45], [2.069, 1.305, 7.762], [3.227, 3.358, 13.033], [3.218, 8.17, 12.246], [8.358, 8.993, 11.478], [1.891, 3.008, 12.134], [8.31, 3.213, 10.706], [2.666, 6.396, 6.397], [0.243, 10.16, 8.987], [1.5, 8.008, 10.074], [6.733, 3.36, 8.484], [7.569, -0.106, 14.608], [9.349, 5.873, 6.417], [5.592, 9.8, 10.069], [2.089, 7.284, 11.417], [2.138, 3.456, 10.563], [8.902, 1.745, 8.485], [6.158, 1.808, 10.311], [9.834, 4.478, 7.13], [0.969, 7.137, 12.56], [8.061, 4.687, 11.365], [0.78, 3.939, 12.955], [1.863, 9.152, 7.285], [10.144, 7.732, 8.066], [6.03, 9.548, 5.575], [9.42, 3.087, 6.325], [0.948, 4.583, 7.279], [9.185, 1.55, 6.885], [3.348, 5.159, 8.462], [4.612, 7.549, 12.936], [7.209, 9.273, 7.911], [2.166, 7.961, 6.171], [7.69, 10.466, 11.429], [0.144, 8.583, 9.37], [7.021, 5.437, 10.337], [1.078, 0.036, 7.647], [4.611, 9.432, 7.754], [5.838, 8.989, 8.709], [5.655, 7.423, 9.097], [2.023, 5.796, 15.448], [3.254, 7.056, 20.162], [2.024, 3.8, 24.294], [7.481, 6.096, 16.814], [0.718, 3.777, 20.676], [4.463, 0.29, 24.344], [5.349, 2.508, 16.58], [10.327, 0.659, 18.176], [2.059, 2.053, 22.337], [7.367, 2.956, 16.875], [2.023, 0.299, 24.29], [7.276, 7.294, 24.294], [2.343, -0.146, 17.533], [5.901, 3.794, 22.82], [0.653, 3.796, 22.818], [8.569, 5.543, 23.918], [8.618, 2.898, 19.336], [10.43, 2.137, 19.724], [3.478, 4.424, 20.149], [5.198, 5.562, 19.848], [4.521, 4.258, 15.624], [4.466, 3.792, 24.344], [5.9, 0.292, 22.822], [9.714, 0.295, 24.346], [2.775, -0.231, 20.054], [2.061, 9.044, 22.336], [0.289, 0.452, 20.72], [9.717, 3.794, 24.344], [9.994, 4.551, 16.47], [8.536, 8.001, 20.028], [10.032, 2.047, 22.528], [5.563, 8.736, 13.417], [7.312, 5.407, 19.437], [8.567, 9.042, 23.92], [10.037, 9.048, 22.53], [4.784, 2.042, 22.531], [3.999, 8.794, 20.507], [5.87, 3.675, 20.753], [7.311, 5.545, 22.335], [10.035, 5.545, 22.525], [1.964, 5.52, 18.074], [4.002, 6.279, 16.209], [5.8, 7.492, 20.671], [8.339, 4.567, 17.713], [8.566, 2.044, 23.921], [4.786, 9.041, 22.528], [7.312, 9.039, 22.337], [7.276, 3.796, 24.291], [2.025, 7.293, 24.288], [5.531, 0.106, 14.225], [2.062, 5.541, 22.332], [1.777, 5.538, 20.03], [5.661, 0.44, 16.448], [4.786, 5.542, 22.528], [0.65, 0.298, 22.821], [5.454, 2.195, 18.676], [5.771, 0.258, 20.738], [1.523, 1.472, 12.519], [4.136, 9.449, 16.896], [6.879, 1.993, 20.04], [9.717, 7.292, 24.341], [4.992, 9.113, 18.763], [0.653, 7.294, 22.816], [5.904, 7.292, 22.821], [3.317, 5.542, 23.916], [3.316, 2.044, 23.919], [4.466, 7.292, 24.345], [8.898, 6.186, 20.474], [3.317, 9.041, 23.918], [7.309, 2.043, 22.338], [7.273, 0.293, 24.291], [6.989, 9.116, 19.544], [2.772, 5.895, 10.925], [5.31, 4.08, 13.477], [9.433, 5.565, 11.344], [8.406, 0.678, 16.834], [7.547, 8.751, 17.574], [3.325, 2.158, 16.783], [9.841, 5.472, 18.914], [1.624, 2.281, 18.589], [10.094, 5.714, 13.257], [1.058, 1.52, 15.842], [3.56, 2.166, 20.174], [1.512, 10.259, 13.99], [2.037, 3.59, 15.109], [0.465, 6.997, 20.73], [2.961, 7.884, 16.801], [7.566, 4.565, 12.89], [0.884, 9.544, 19.217], [4.867, 5.682, 17.977], [0.541, 6.376, 16.873], [5.241, 0.682, 12.362]]}, "run_times": ["melt and quench of 2 cells with the learned potential PET-MAD, 64 runs (164 atoms): 2,328 to 7,603 s each on 4 vCPUs (AMD EPYC, Intel Xeon).", "r²SCAN relaxation, 128 runs (164 atoms): 131 to 1,027 s each on 16 vCPUs (AMD EPYC, Intel Xeon).", "HSE06 single point, 4 runs (164 atoms): 417 to 1,067 s each on 16 vCPUs (AMD EPYC, Intel Xeon)."]}